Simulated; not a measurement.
{"formula": "NbSnBi", "space_group": "Fddd", "property": "electric field gradients and quadrupole couplings", "method": {"name": "r²SCAN", "program": "dft", "known_error": "In our tests on 74 crystals, 83 quadrupole couplings of various elements lay typically 10% from the measured ones, and within 25% four times in five, though small ones can be far off."}, "notes": ["The gradients are for atoms at rest. Vzz is the tensor's principal value of largest size. A coupling is the size of eQVzz/h, for the isotope's tabulated quadrupole moment Q (Stone, IAEA, INDC(NDS)-0833, 2021, and for Bi arXiv:2503.19488). The gradients are calculated with harder PAW data than usual, which can change the gradients at elements other than Bi by about a tenth.", "Spin–orbit coupling is left out, which can move the gradients at and beside Sn and Bi. In our tests it moved some heavy elements' by next to nothing, and Bi's in Bi₂Se₃ by over half."], "caution": "Some of these results are doubtful; see the notes after them.", "values": {"sites": {"Nb": {"Vzz_1e21_V_per_m2": -6.99, "asymmetry": 0.86, "isotope": "93Nb", "quadrupole_coupling_size_MHz": 54.1, "highest_NQR_line_MHz": 8.45}, "Sn": {"Vzz_1e21_V_per_m2": -26.8, "asymmetry": 0.47}, "Bi": {"Vzz_1e21_V_per_m2": -36.4, "asymmetry": 0.37, "Vzz_axis": "at 90° to its shortest bond (to Bi)", "isotope": "209Bi", "quadrupole_coupling_size_MHz": 372, "highest_NQR_line_MHz": 61.2}}}, "structure": {"origin_choice": 2, "cell": {"a": 5.71, "b": 10.049, "c": 19.612}, "sites": [["Nb", "16g", 0.125, 0.125, 0.2519], ["Sn", "16f", 0.125, 0.2922, 0.125], ["Bi", "16g", 0.125, 0.125, 0.5482]], "relaxed_in": "r²SCAN", "starting_structure": "a calculated one from the Alexandria database"}, "ground_state": {"method": "r²SCAN", "program": "dft", "energy_above_hull_meV_per_atom": 56, "magnetic_order": "none"}, "notes_on_the_results": {"notes": ["By Löwdin's projections, Bi's p orbital along the axis of Vzz holds 1.15 electrons, and the two across it 1.02 each on average. These counts move charge from anions to cations, so they compare only between sites with like neighbours, and to about 0.03 electron. In our tests an imbalance of under 0.2 electron followed the gradient poorly.", "At Nb and Sn, a coarser mesh of k-points may change the gradient by up to a quarter, or by 0.04 × 10²¹ V/m² where it is small.", "Where the asymmetry is near 1, Vzz's sign and axis say little."]}, "run_times": {"this_property": ["r²SCAN single point with electric field gradients, 2 runs (12 atoms, 800 eV cutoff): 26 s (320 k-points) and 54 s (675 k-points) on 16 vCPUs (AMD EPYC).", "r²SCAN single point (12 atoms, 320 k-points): 15 s on 16 vCPUs (AMD EPYC).", "Together these used 25 vCPU-minutes."]}}